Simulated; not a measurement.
{"property": "core-level binding energies and their shifts (XPS)", "surface": "bare Ta(110)", "species": "GeH4 (germane), after a reaction on the surface. It is split into GeH (bonded to the surface's Ta) and 3 × H (bonded to the surface's Ta). Within the adsorbate 3 Ge–H bonds opened.", "structure_from": "r²SCAN+rVV10 in our DFT code relaxed it, after a search with a learned potential. That search was for the whole adsorbate and met this product on the way, so other products may lie lower, and the barrier to it wasn't calculated. In that functional it lies at -5.50 eV from the clean slab and the free adsorbate.", "series": ["Core levels of the products of the adsorption of the hydrides of Ge, As, Se and Br on bare Ta(110), changing the element", "Core levels of the products of the adsorption of the compounds MH4 on bare Ta(110), changing the central atom M", "Core levels of the products of the adsorption of GeH4 on the close-packed faces of bare metals, changing the metal"], "slab": "The slab was cut from the bulk crystal, with 4 atomic layers. The lowest 2 are held at the bulk's places. Here its cell has 64 Ta, Ge and 4 H in all, on 1.23 nm², which makes 0.81 of the added species per nm².", "definition": "A binding energy is the energy that takes one electron out of that atom's core shell, with the other electrons relaxed and the nuclei held, as in the main line of an X-ray photoelectron spectrum (XPS). It counts from the Fermi level. For a shift from a gas, the clean face's work function is added. A shift is this line less the other, so that a positive one is a higher binding energy. Its initial-state part is the change in the depth of the shell's Kohn–Sham level without a hole, and its final-state part is the rest, which is negative where the hole is better screened. Satellites, multiplets and vibrations are left out.", "method": "Plane-wave PAW DFT in VASP 6.6.1, in r²SCAN, RPBE and PBEsol, all on that one structure, with a cutoff of 450 eV, real-space projectors, Gaussian smearing of 0.15 eV, a shifted 3×3 mesh, and the Coulomb kernel cut off across the vacuum. The PAW files are Ta_pv, Ge_d and H. Each energy is the difference of two self-consistent total energies, with and without the hole (ΔSCF). The hole is spherical and has no spin, and the rest of the core is frozen. The runs have no spin. The electron goes to the Fermi level. Our own classical correction, for a charge and its mirror image with the calculated dipole, takes out the repulsion of the hole's periodic images. Ge's 3d shell is in the valence, so a hole in its 3p shell stands in for one in 3d. Charges are Bader's, from critic2, and count the hole's own. They're only a rough guide to a shift, since a hole makes its atom's basin swell, and the border between two atoms of one element moves easily. So a species' gain of Bader electrons overstates what the hole draws from the slab, most of all where its atom is bonded to the surface. A bond here is a distance within about 0.4 Å of the sum of two covalent radii.", "scale": "The calculation gives only differences, so each functional is made to match one measured line of each element, which no shift depends on: Ge 3d5/2 at 36.85 eV in GeH4 gas (our estimate from the unresolved doublet's 36.9 eV in Perry and Jolly, 1973, on a later calibration); Ta 4f7/2 at 21.6 eV from the Fermi level in tantalum (as given by the X-Ray Data Booklet).", "known_errors": "Our lab check was on faces of metals, clean and with atoms or small molecules. r²SCAN missed 19 measured shifts of the substrate's own top atoms by 0.07 eV on average, or 20% of their mean size (RPBE by 0.06 eV and PBEsol by 0.06 eV), and by 0.1 at most, and had the right sign in 15 of the 15 of 0.2 eV or more. It missed 34 binding energies by 0.20 eV on average, or 0.05% (RPBE by 0.26 eV and PBEsol by 0.27 eV), and by 0.7 at most. In a change of those from one species or surface to another it missed by 0.29 eV, or 23% of the changes' mean size. That met our own marks. It had no case like this one, with such a species on this sort of substrate, so these values' errors may be larger. On the molecules by which we chose the PAW files, r²SCAN's shifts differed on average from those of all-electron PySCF, whose whole core relaxes, by 0.04 eV for Ge (1%; 5 molecules; 0.10 eV in the final-state part alone) and 0.19 eV for Ta (6%; 3 molecules; 0.07 eV in the final-state part alone). In tests on Al, Cu or Ru, a line moved by 0.02 eV on average and 0.07 at most with the holes twice as far apart, at the same coverage (6 holes, in PBEsol); by 0.01 eV on average and 0.02 at most with a finer k-mesh (6 holes, in PBEsol); by 0.04 eV on average and 0.14 at most with a cutoff of 600 eV and exact projectors (6 holes, in r²SCAN). At the top of a tall species the holes' distance moved one by 0.11 eV. No thicker slab of a metal was tested. No shift of a surface species from a free molecule was checked against measurements, and such a one also has the error of the face's vacuum level. The lines are for this coverage, and include the field of the species in the other cells. In three PBEsol tests outside metals, a quarter of the coverage moved a line by 0.14 to 0.37 eV, or 14 to 27% of the species' change to the vacuum level. A line also depends on its structure: bonds 0.02 Å shorter moved one molecule's Hf 4f by 0.22 eV.", "substrate": {"about": "Its own lines are of a hole in a supercell of 64 atoms of the bulk crystal, at the slab's calculated lattice. The scales' crystals have lattices of their own, so even a pure metal's line can differ a little from the one that sets its scale.", "binding_energy_eV": {"Ta 4f7/2": {"r²SCAN": 21.57, "RPBE": 21.57, "PBEsol": 21.57}}, "clean_face's_work_function_eV": {"r²SCAN": 4.89, "RPBE": 4.66, "PBEsol": 4.88}, "work_function_with_the_species_in_r²SCAN_eV": 4.83}, "lines": [{"line": "Ge 3d5/2", "atom": "Ge1", "which_is": "Ge in GeH, bonded to H, and to 4 Ta of the surface", "atoms_like_it_with_itself": 1, "bond_lengths_ang": {"H": [1.53], "surface Ta": [2.56, 2.57, 2.89, 2.92]}, "height_over_the_clean_face's_outermost_heavy_atom_ang": 1.9, "binding_energy_eV": {"r²SCAN": 28.04, "RPBE": 28.25, "PBEsol": 28.27}, "shifts": [{"from": "free GeH4's Ge bonded to 4 H", "eV": {"r²SCAN": -3.92, "RPBE": -3.95, "PBEsol": -3.7}, "initial-state_part_in_r²SCAN_eV": -0.02, "final-state_part_in_r²SCAN_eV": -3.9}], "in_r²SCAN": {"bader_charge_without_and_with_the_hole_e": [-0.44, -0.63], "species'_gain_of_bader_electrons_with_the_hole": 1.11, "correction_for_the_hole's_images_already_included_eV": 0.0}}, {"line": "Ta 4f7/2", "atom": "Ta2", "which_is": "surface Ta bonded to H and 10 Ta, and to Ge of the species", "atoms_like_it_with_itself": 2, "bond_lengths_ang": {"H": [2.02], "Ta": "2.76 to 3.59", "species Ge": [2.56]}, "height_over_the_clean_face's_outermost_heavy_atom_ang": 0.1, "binding_energy_eV": {"r²SCAN": 21.93, "RPBE": 21.89, "PBEsol": 21.89}, "shifts": [{"from": "the substrate's own line", "eV": {"r²SCAN": 0.36, "RPBE": 0.32, "PBEsol": 0.32}, "initial-state_part_in_r²SCAN_eV": 0.38, "final-state_part_in_r²SCAN_eV": -0.02}], "in_r²SCAN": {"bader_charge_without_and_with_the_hole_e": [0.34, -0.41], "range_of_the_like_atoms'_initial-state_shifts_from_this_one_eV": [0.0, 0.35], "correction_for_the_hole's_images_already_included_eV": 0.0}}, {"line": "Ta 4f7/2", "atom": "Ta3", "which_is": "surface Ta bonded to 2 H and 10 Ta", "atoms_like_it_with_itself": 2, "bond_lengths_ang": {"H": [2.0, 2.02], "Ta": "2.80 to 3.30"}, "height_over_the_clean_face's_outermost_heavy_atom_ang": 0.0, "binding_energy_eV": {"r²SCAN": 22.06, "RPBE": 22.03, "PBEsol": 22.02}, "shifts": [{"from": "the substrate's own line", "eV": {"r²SCAN": 0.49, "RPBE": 0.46, "PBEsol": 0.45}, "initial-state_part_in_r²SCAN_eV": 0.56, "final-state_part_in_r²SCAN_eV": -0.07}], "in_r²SCAN": {"bader_charge_without_and_with_the_hole_e": [0.32, -0.39], "range_of_the_like_atoms'_initial-state_shifts_from_this_one_eV": [0.0, 0.11], "correction_for_the_hole's_images_already_included_eV": 0.0}}, {"line": "Ta 4f7/2", "atom": "Ta4", "which_is": "surface Ta bonded to 10 Ta, and to Ge of the species", "atoms_like_it_with_itself": 1, "bond_lengths_ang": {"Ta": "2.74 to 3.59", "species Ge": [2.57]}, "height_over_the_clean_face's_outermost_heavy_atom_ang": 0.0, "binding_energy_eV": {"r²SCAN": 21.78, "RPBE": 21.75, "PBEsol": 21.76}, "shifts": [{"from": "the substrate's own line", "eV": {"r²SCAN": 0.21, "RPBE": 0.19, "PBEsol": 0.19}, "initial-state_part_in_r²SCAN_eV": 0.25, "final-state_part_in_r²SCAN_eV": -0.04}], "in_r²SCAN": {"bader_charge_without_and_with_the_hole_e": [0.05, -0.69], "correction_for_the_hole's_images_already_included_eV": 0.0}}, {"line": "Ta 4f7/2", "atom": "Ta5", "which_is": "surface Ta bonded to 10 Ta, and to Ge of the species", "atoms_like_it_with_itself": 1, "bond_lengths_ang": {"Ta": "2.81 to 3.33", "species Ge": [2.92]}, "height_over_the_clean_face's_outermost_heavy_atom_ang": 0.1, "binding_energy_eV": {"r²SCAN": 22.08, "RPBE": 22.04, "PBEsol": 22.04}, "shifts": [{"from": "the substrate's own line", "eV": {"r²SCAN": 0.51, "RPBE": 0.47, "PBEsol": 0.48}, "initial-state_part_in_r²SCAN_eV": 0.65, "final-state_part_in_r²SCAN_eV": -0.14}], "in_r²SCAN": {"bader_charge_without_and_with_the_hole_e": [0.11, -0.61], "correction_for_the_hole's_images_already_included_eV": 0.0}}, {"line": "Ta 4f7/2", "atom": "Ta6", "which_is": "surface Ta bonded to H and 10 Ta", "atoms_like_it_with_itself": 3, "bond_lengths_ang": {"H": [2.01], "Ta": "2.77 to 3.32"}, "height_over_the_clean_face's_outermost_heavy_atom_ang": 0.0, "binding_energy_eV": {"r²SCAN": 21.87, "RPBE": 21.86, "PBEsol": 21.86}, "shifts": [{"from": "the substrate's own line", "eV": {"r²SCAN": 0.31, "RPBE": 0.29, "PBEsol": 0.29}, "initial-state_part_in_r²SCAN_eV": 0.4, "final-state_part_in_r²SCAN_eV": -0.09}], "in_r²SCAN": {"bader_charge_without_and_with_the_hole_e": [0.06, -0.63], "range_of_the_like_atoms'_initial-state_shifts_from_this_one_eV": [-0.03, 0.11], "correction_for_the_hole's_images_already_included_eV": 0.0}}], "agreement_of_the_functionals": {"shifts_whose_sign_they_agree_on": 6, "shifts_whose_sign_they_disagree_on": 0, "their_mean_span": "0.07 eV, or 7% of the shifts' mean size"}, "clean_face's_top_atoms'_binding_energies_in_r²SCAN_eV": ["Ta bonded to 10 Ta, 0.0 Å deep: 21.91", "Ta bonded to 14 Ta, 2.2 Å deep: 21.58"], "structure": {"about": "In Å, with z along the outward normal. The atoms with lines are numbered, and the rest of the species and the slab's nearest atoms follow.", "cell_ang": [[11.41, 0.0, 0.0], [-3.803, 10.757, 0.0], [0.0, 0.0, 21.0]], "atoms": ["Ge1 0.00 0.00 0.00", "Ta2 1.08 1.47 -1.81", "Ta3 2.86 4.03 -1.84", "Ta4 -1.04 -1.44 -1.86", "Ta5 1.88 -1.31 -1.82", "Ta6 3.92 1.31 -1.88", "H 0.05 0.01 1.53", "H 1.48 5.01 -0.77", "H 2.59 2.33 -0.78", "Ta -1.91 -2.68 -4.14", "Ta 1.92 2.71 -4.12", "Ta 4.78 2.70 -4.11", "Ta 2.88 0.00 -4.10", "Ta 6.70 1.38 -1.86", "Ta -0.03 -4.03 -1.86", "Ta -3.83 -1.32 -1.88", "Ta 0.96 -2.67 -4.10", "Ta 3.80 5.39 -4.12", "Ta 2.83 -3.97 -1.87", "Ta 4.80 -1.38 -1.85", "Ta 5.70 4.06 -1.86", "Ta 0.01 0.02 -4.07", "Ta 1.89 6.71 -1.84", "Ta -0.06 4.10 -1.78", "Ta -1.82 1.39 -1.77", "Ta 5.73 0.01 -4.10", "Ta -2.87 -4.02 -1.88", "Ta -2.84 0.03 -4.09", "Ta 0.95 5.40 -4.10", "Ta 3.81 -2.68 -4.10", "H -1.55 3.16 -0.77"]}, "run_times": ["the ground state of a slab in VASP, in PBEsol and then RPBE and then r²SCAN (69 atoms): 1,387 s on 16 vCPUs (Intel Xeon).", "a core hole of a slab in VASP, in PBEsol and then RPBE and then r²SCAN, 6 runs (69 atoms): 2,154 to 3,326 s each on 16 vCPUs (AMD EPYC)."]}